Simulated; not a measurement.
{"formula": "Ca2TaN3", "space_group": "Cmc2_1", "property": "Raman spectrum", "method": {"name": "harmonic modes at Γ, from force constants, Born charges and Raman tensors by perturbation theory in r²SCAN, with Placzek's formula for a powder's areas at 532 nm and 300 K, off resonance", "program": "The DFT code, with our own scripts for the modes, their symmetries and their areas", "known_error": "In our tests on 40 insulators, half of 110 measured Raman lines were met within 1.4%, and nine in ten within 7%; the line of largest area was the one that is measured strongest in 8 of 10 crystals (whose spectra we took from memory), and no efficiency was set against a measured one."}, "notes": ["Strongest means of largest area. Widths aren't calculated, and a narrow line may stand taller.", "Only a few kinds of bond are examined in naming a mode's motion, so it may also stretch others.", "Polar modes are given at their transverse frequencies, with only the Raman area that is scattered within about 15 cm⁻¹ of those. Their longitudinal and oblique waves scatter at other frequencies, and are left out of the lines, the total and the shares.", "Stability away from Γ wasn't calculated.", "The values leave out spin–orbit coupling.", "The remaining notes are on the crystal's structure and ground state.", "The gap in r²SCAN is typically 20 to 30% too narrow, by our tests.", "With spin–orbit coupling a gap in r²SCAN is usually too narrow, so it needn't be nearer the real one than the gap without."], "caution": "Some of these results are doubtful; see the notes after them.", "structure": {"cell": {"a": 11.34, "b": 6.696, "c": 5.123}, "sites": [["Ca", "8b", 0.1648, 0.1637, 0], ["Ta", "4a", 0, 0.3408, 0.4668], ["N", "4a", 0, 0.3747, 0.0876], ["N", "8b", 0.1428, 0.1914, 0.5249]], "relaxed_in": "r²SCAN", "starting_structure": "a calculated one from the Alexandria database"}, "values": {"lines_allowed_by_symmetry": 33, "strongest_line_cm-1": 813, "strongest_line_percent_of_area": 25, "strongest_line_efficiency_1e-9_per_cm_per_sr": 200, "total_efficiency_1e-9_per_cm_per_sr": 820, "lines": [{"frequency_cm-1": 143, "symmetry": "A2", "area_percent_of_strongest": "<1", "kinetic_energy_and_motion": "Ta 82%"}, {"frequency_cm-1": 155, "symmetry": "A1", "area_percent_of_strongest": 3, "kinetic_energy_and_motion": "Ta 62%, Ca 26%"}, {"frequency_cm-1": 177, "symmetry": "B2", "area_percent_of_strongest": "<1", "kinetic_energy_and_motion": "Ta 63%, Ca 29%"}, {"frequency_cm-1": 181, "symmetry": "B2", "area_percent_of_strongest": 2, "kinetic_energy_and_motion": "Ca 49%, Ta 43%"}, {"frequency_cm-1": 184, "symmetry": "A2", "area_percent_of_strongest": 2, "kinetic_energy_and_motion": "Ca 83%, N 16%"}, {"frequency_cm-1": 188, "symmetry": "A1", "area_percent_of_strongest": 7, "kinetic_energy_and_motion": "Ca 63%, Ta 35%"}, {"frequency_cm-1": 205, "symmetry": "B1", "area_percent_of_strongest": "<1", "kinetic_energy_and_motion": "Ca 95%"}, {"frequency_cm-1": 220, "symmetry": "A2", "area_percent_of_strongest": "<1", "kinetic_energy_and_motion": "Ca 95%"}, {"frequency_cm-1": 230, "symmetry": "B1", "area_percent_of_strongest": "<1", "kinetic_energy_and_motion": "Ca 80%"}, {"frequency_cm-1": 233, "symmetry": "A2", "area_percent_of_strongest": "<1", "kinetic_energy_and_motion": "Ca 85%"}, {"frequency_cm-1": 244, "symmetry": "B2", "area_percent_of_strongest": 1, "kinetic_energy_and_motion": "Ca 91%"}, {"frequency_cm-1": 247, "symmetry": "A1", "area_percent_of_strongest": 4, "kinetic_energy_and_motion": "Ca 82%, Ta 17%"}, {"frequency_cm-1": 276, "symmetry": "B2", "area_percent_of_strongest": 12, "kinetic_energy_and_motion": "Ca 88%"}, {"frequency_cm-1": 276, "symmetry": "A1", "area_percent_of_strongest": 12, "kinetic_energy_and_motion": "Ca 97%"}, {"frequency_cm-1": 279, "symmetry": "B1", "area_percent_of_strongest": 6, "kinetic_energy_and_motion": "Ca 86%"}, {"frequency_cm-1": 304, "symmetry": "A2", "area_percent_of_strongest": "<1", "kinetic_energy_and_motion": "N 85%"}, {"frequency_cm-1": 319, "symmetry": "B1", "area_percent_of_strongest": 33, "kinetic_energy_and_motion": "N 95%"}, {"frequency_cm-1": 328, "symmetry": "A1", "area_percent_of_strongest": 10, "kinetic_energy_and_motion": "N 88%"}, {"frequency_cm-1": 376, "symmetry": "B2", "area_percent_of_strongest": 1, "kinetic_energy_and_motion": "N 86%"}, {"frequency_cm-1": 388, "symmetry": "B1", "area_percent_of_strongest": 9, "kinetic_energy_and_motion": "N 95%"}, {"frequency_cm-1": 389, "symmetry": "A2", "area_percent_of_strongest": 5, "kinetic_energy_and_motion": "N 89%"}, {"frequency_cm-1": 416, "symmetry": "B2", "area_percent_of_strongest": 12, "kinetic_energy_and_motion": "N 89%"}, {"frequency_cm-1": 426, "symmetry": "A2", "area_percent_of_strongest": 18, "kinetic_energy_and_motion": "N 96%"}, {"frequency_cm-1": 437, "symmetry": "A1", "area_percent_of_strongest": 93, "kinetic_energy_and_motion": "N 95%"}, {"frequency_cm-1": 446, "symmetry": "B1", "area_percent_of_strongest": 2, "kinetic_energy_and_motion": "N 93%"}, {"frequency_cm-1": 527, "symmetry": "A1", "area_percent_of_strongest": 19, "kinetic_energy_and_motion": "N 93%; stretches Ta–N"}, {"frequency_cm-1": 589, "symmetry": "B2", "area_percent_of_strongest": 32, "kinetic_energy_and_motion": "N 92%; stretches Ta–N"}, {"frequency_cm-1": 655, "symmetry": "B2", "area_percent_of_strongest": 2, "kinetic_energy_and_motion": "N 94%; stretches Ta–N"}, {"frequency_cm-1": 671, "symmetry": "A2", "area_percent_of_strongest": "<1", "kinetic_energy_and_motion": "N 91%; stretches Ta–N"}, {"frequency_cm-1": 671, "symmetry": "A1", "area_percent_of_strongest": 12, "kinetic_energy_and_motion": "N 96%; stretches Ta–N"}, {"frequency_cm-1": 674, "symmetry": "B1", "area_percent_of_strongest": 3, "kinetic_energy_and_motion": "N 91%; stretches Ta–N"}, {"frequency_cm-1": 813, "symmetry": "A1", "area_percent_of_strongest": 100, "kinetic_energy_and_motion": "N 98%; stretches Ta–N"}, {"frequency_cm-1": 854, "symmetry": "B2", "area_percent_of_strongest": "<1", "kinetic_energy_and_motion": "N 100%; stretches Ta–N"}], "optical_modes_by_where_symmetry_allows_them": {"Raman": "8A2", "Raman and infrared": "9A1 + 7B1 + 9B2"}, "mean_electronic_permittivity": 5.01}, "ground_state": {"method": "r²SCAN", "program": "dft", "energy_above_hull_meV_per_atom": 0, "magnetic_order": "none"}, "notes_on_the_results": {"notes": ["The line at 437 cm⁻¹ is 93% as strong as the strongest, so a small error could make them change places.", "In the vibration at 813 cm⁻¹, with the largest move of an atom taken as 0.1 Å, the first-order changes of length include +0.01 to +0.10 Å for Ta–N (1.93 to 2.00 Å long, and changing most at 1.93) and −0.06 to 0.00 Å for Ca–N (2.39 to 2.71 Å long, and changing most at 2.39).", "For the three strongest lines, the sites with at least 15% of the kinetic energy are: N2 (94%) in the A1 line at 813 cm⁻¹; N2 (95%) in the A1 line at 437 cm⁻¹; N2 (92%) in the B1 line at 319 cm⁻¹. An element's sites are numbered in the structure's order."]}, "run_times": {"this_property": ["r²SCAN DFPT Γ-point phonons, permittivity and Born charges with their ground state (12 atoms, 48 k-points, further k-points of its own for the field's response): 22 s on 16 vCPUs (AMD EPYC).", "r²SCAN DFPT Raman tensors and χ⁽²⁾ with their ground state (12 atoms, 3×3×3 k-mesh, 4×4×4 k-mesh for the density and further k-points of its own for the field's response): 60 s on 16 vCPUs (Intel Xeon).", "Together these used 22 vCPU-minutes."]}}